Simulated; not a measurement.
{"formula": "LaSn2Bi", "space_group": "P4/mmm", "property": "orbital make-up of the electronic states", "method": {"name": "r²SCAN+rVV10, with Löwdin's projections of the states", "program": "our DFT code", "known_error": "In our tests on 61 crystals, our DFT code and VASP agreed within 0.05 eV on a centre and 1 point on a share nine times in ten, but another choice of orbitals often changes a share by 10 to 60% of itself, and typically moves a centre by 0.1 eV, or by 0.3 for an early metal's d and 0.7 for a metal's p."}, "notes": ["Our DFT code projects the states on free atoms' orbitals, made orthogonal by Löwdin's method, and our own script averages over energy, so counts and shares are approximate.", "A shell's centre is the mean energy of the middle 80% of its filled states, over all its element's atoms, and its marks are the means around their 10% and 90% points. Its count includes its share of the bonds, so a formally empty shell has one too.", "Energies are from the Fermi level, and states are counted down to −12 eV, or −17 for La 5d, Sn 5s, Sn 5p, Bi 6s and Bi 6p. A shell may have gaps between its marks, so its centre is a mean and needn't be a level. Weight in a distant band can pull a mark far out, and the centre too.", "Densities of states are of both spins, and are converged to about 5%, except beside narrow peaks and in dips. Those at the Fermi level are averaged over about 0.1 eV, so beside a steep edge they take in its tail.", "The rest of the states lies in shells that aren't named, such as most elements' outer s, or in no orbital, as between the atoms. Most metals' empty p shells aren't projected on, so their neighbours' counts and shares take in part of that weight.", "The d shell of La is wide enough to take in part of the neighbours' states, so its weight in the filled states and at the Fermi level can be too high.", "The f shell of La is empty in the free atom, so its count is mixed in from other states, and its weight in the filled states and at the Fermi level depends much on the projection.", "These states are calculated without spin–orbit coupling, which would split Bi 6p and Sn 5p."], "values": {"filled_shells": {"La 5d": {"electrons_per_atom": 2.3, "centre_eV": -2.96, "lower_mark_eV": null, "upper_mark_eV": -0.6}, "La 4f": {"electrons_per_atom": 0.2, "centre_eV": -1.15, "lower_mark_eV": -4.2, "upper_mark_eV": -0.1}, "Sn 5s": {"electrons_per_atom": 1.6, "centre_eV": -7.01, "lower_mark_eV": -8.8, "upper_mark_eV": -2.4}, "Sn 5p": {"electrons_per_atom": 2.4, "centre_eV": -2.66, "lower_mark_eV": -6.9, "upper_mark_eV": -0.5}, "Bi 6s": {"electrons_per_atom": 1.7, "centre_eV": -11.05, "lower_mark_eV": -11.8, "upper_mark_eV": -5.7}, "Bi 6p": {"electrons_per_atom": 3.1, "centre_eV": -2.84, "lower_mark_eV": -6.2, "upper_mark_eV": -0.8}}, "states_at_the_fermi_level_per_eV_per_atom": 0.58, "mean_states_per_eV_per_atom_in_ranges_from_the_fermi_level": {"−1.5 to 0 eV": 0.5, "−0.3 to 0 eV": 0.55, "0 to 0.3 eV": 0.71, "0 to 1.5 eV": 0.58}, "shares_at_the_fermi_level_percent": {"Sn 5p": 41, "La 5d": 20, "Bi 6p": 18, "La 4f": 10, "Sn 5s": 6, "Bi 6s": 2, "the rest": 4}, "states_at_the_fermi_level_per_eV_per_atom_of_its_element": {"La 5d": 0.46, "La 4f": 0.22, "Sn 5s": 0.066, "Sn 5p": 0.48, "Bi 6s": 0.051, "Bi 6p": 0.42}}, "structure": {"cell": {"a": 4.77, "c": 5.016}, "sites": [["La", "1a", 0, 0, 0], ["Sn", "2e", 0, 0.5, 0.5], ["Bi", "1c", 0.5, 0.5, 0]], "relaxed_in": "r²SCAN+rVV10", "starting_structure": "a calculated one from the Alexandria database"}, "ground_state": {"method": "r²SCAN+rVV10", "program": "our DFT code", "energy_above_hull_meV_per_atom": 58, "magnetic_order": "none"}, "notes_on_the_results": {"notes": ["Part of La 5d lies far down, among the s bands, which pull its lower mark down to −8.3 eV, so that isn't given as a value.", "Within 1.5 eV of the Fermi level the density of states, per eV and atom and averaged over about 0.1 eV, is highest (0.77) at +0.20 eV. Within 1.5 eV of the Fermi level it is lowest (0.38) at −1.05 eV."]}, "run_times": {"this_property": ["Our DFT code, r²SCAN+rVV10 single point with density of states (4 atoms, 448 k-points, 2,548-point k-mesh for the density of states): 28 s on 4 vCPUs (AMD EPYC)."]}}